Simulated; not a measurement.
{"formula": "C19H18O2", "space_group": "P2_1", "property": "Bader charges", "method": {"name": "r²SCAN+rVV10, with Bader's analysis of the density", "program": "our DFT code", "known_error": "In our tests on over 100 crystals, our DFT code's and VASP's mean charges of an element differed by 0.01 e in the median, and by about 0.3 e at most, in perchlorates, where our DFT code's match a calculation with all the electrons."}, "notes": ["Sites are numbered by element in the order of the structure's list, and are given only where an element's atoms differ by 0.05 e or more.", "A Bader charge is not an oxidation state: in a salt it's usually smaller, and in an alloy it also counts how the atoms share the space.", "Our own script averages the atoms' charges, and gives any maximum of the density on a bond between two like atoms of a non-metal or metalloid to those atoms.", "The remaining notes are on the crystal's structure and ground state.", "In a crystal of molecules, the gap in r²SCAN+rVV10 was typically 35 to 45% narrower than by G₀W₀ in our tests."], "structure": {"cell": {"a": 9.501, "b": 7.657, "c": 10.7, "beta": 111.79}, "sites": [["C", "2a", 0.0134, -0.0204, 0.3781], ["C", "2a", 0.0027, 0.5046, 0.4997], ["C", "2a", 0.0783, 0.1766, 0.0755], ["C", "2a", 0.1028, 0.4011, 0.7284], ["C", "2a", 0.1358, 0.4522, 0.4827], ["C", "2a", 0.1455, 0.4794, 0.349], ["C", "2a", 0.2157, 0.2209, 0.16], ["C", "2a", 0.236, 0.3505, 0.713], ["C", "2a", 0.2529, 0.3763, 0.5909], ["C", "2a", 0.2764, 0.4039, 0.188], ["C", "2a", 0.2986, 0.4502, 0.3347], ["C", "2a", 0.3137, 0.9309, 0.8961], ["C", "2a", 0.3124, 0.8465, 0.7805], ["C", "2a", 0.3402, 0.7754, 0.2937], ["C", "2a", 0.3894, 0.6174, 0.3821], ["C", "2a", 0.4224, 0.4166, 0.162], ["C", "2a", 0.4223, 0.5, 0.0463], ["C", "2a", 0.4467, 0.0074, 0.9827], ["C", "2a", 0.4433, 0.8396, 0.7513], ["H", "2a", -0.0043, 0.2733, 0.0192], ["H", "2a", 0.0863, 0.0649, 0.5842], ["H", "2a", 0.0432, 0.0412, 0.0594], ["H", "2a", 0.0897, 0.3772, 0.8233], ["H", "2a", 0.1163, 0.0218, 0.3655], ["H", "2a", 0.1932, 0.4938, 0.1209], ["H", "2a", 0.2103, 0.9401, 0.9163], ["H", "2a", 0.217, 0.7784, 0.2427], ["H", "2a", 0.209, 0.786, 0.7126], ["H", "2a", 0.2949, 0.12, 0.2156], ["H", "2a", 0.3256, 0.2885, 0.7958], ["H", "2a", 0.3558, 0.3335, 0.5794], ["H", "2a", 0.3191, 0.5606, 0.9781], ["H", "2a", 0.3618, 0.3469, 0.4021], ["H", "2a", 0.382, 0.8926, 0.3538], ["H", "2a", 0.3885, 0.7684, 0.2154], ["H", "2a", 0.4493, 0.0752, 0.0725], ["H", "2a", 0.441, 0.7729, 0.6611], ["O", "2a", 0.0374, 0.5314, 0.2531], ["O", "2a", 0.4965, 0.621, 0.4891]], "relaxed_in": "r²SCAN+rVV10", "starting_structure": "a measured one from the Crystallography Open Database"}, "values": {"mean_charges_e": {"C": 0.07, "H": 0.06, "O": -1.19}, "charges_of_unlike_sites_e": {"C1": -0.03, "C2": -0.04, "C3": -0.06, "C4": -0.03, "C5": -0.05, "C6": 1.01, "C7": -0.07, "C8": -0.02, "C9": -0.05, "C10": 0.06, "C11": -0.05, "C12": -0.04, "C13": -0.04, "C14": -0.09, "C15": 1.02, "C16": -0.05, "C17": -0.05, "C18": -0.05, "C19": -0.06, "H1": 0.03, "H2": 0.1, "H3": 0.03, "H4": 0.05, "H5": 0.05, "H6": 0.04, "H7": 0.07, "H8": 0.05, "H9": 0.06, "H10": 0.04, "H11": 0.07, "H12": 0.08, "H13": 0.04, "H14": 0.09, "H15": 0.08, "H16": 0.07, "H17": 0.06, "H18": 0.06}, "mean_basin_volumes_Å3": {"C": 10.6, "H": 6.5, "O": 17.7}}, "ground_state": {"method": "r²SCAN+rVV10", "program": "our DFT code", "energy_above_hull_meV_per_atom": 187, "magnetic_order": "none"}, "notes_on_the_results": {"notes": ["The remaining notes are on the crystal's structure and ground state.", "Its volume ends 7% smaller than in the measured structure from which it began. The calculation leaves out thermal and zero-point expansion."]}, "run_times": {"this_property": ["Our DFT code, r²SCAN+rVV10 single point with Bader charges (78 atoms, 60 k-points): 63 s on 16 vCPUs (Intel Xeon)."]}}